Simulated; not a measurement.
{"formula": "Mg2Co3CrS8", "space_group": "R-3m", "property": "magnetocrystalline anisotropy and orbital moments", "method": {"name": "r²SCAN with spin–orbit coupling, in the projected form, by second variation", "program": "dft", "known_error": "On insulators with first-row d³ or high-spin d⁵ ions in our tests, it missed the measured anisotropy by up to 0.35 meV per magnetic atom. On eight of those in the DFT code, second variation missed by up to 0.13 meV, which was half of that crystal's measured value, and gave the wrong sign for one with a tiny anisotropy. r²SCAN has no unique form for spins that can tilt. On 60 random magnets with small cells, in the DFT code but with older PAW data and coarser k-meshes, the spin–orbit part in its multicollinear form, which we trust less, differed from the projected form's by a median of 21%, and had the other sign for 6. In the projected form, second variation came within 10% of self-consistent runs for 56 of the 58 of those that had both."}, "notes": ["The anisotropy is for 0 K, and includes the dipolar energy. We haven't tested the orbital moments against measurements.", "An element's sites are numbered as they come in the structure.", "The remaining notes are on the crystal's structure and ground state.", "r²SCAN can choose the wrong magnetic order, or give one to a crystal that really has none."], "caution": "Some of these results are doubtful; see the notes after them.", "values": {"anisotropy_constant_MJ_per_m3": -0.013, "anisotropy_energy_meV_per_magnetic_atom": -0.02, "easy_plane_at_right_angles_to": "c", "direction_is_clear_of_the_known_error": false, "orbital_moments_μB": {"spins along c": {"Cr": -0.015}, "spins along a": {"Cr": -0.015}}}, "structure": {"cell": {"a": 6.966, "c": 17.15}, "sites": [["Mg", "6c", 0, 0, 0.3749], ["Co", "9d", 0.5, 0, 0.5], ["Cr", "3a", 0, 0, 0], ["S", "6c", 0, 0, 0.2322], ["S", "18h", 0.1481, 0.8519, 0.0926]], "relaxed_in": "r²SCAN", "starting_structure": "a calculated one from the Materials Project"}, "ground_state": {"method": "r²SCAN", "program": "dft", "energy_above_hull_meV_per_atom": 74, "magnetic_order": "antiferromagnetic"}, "notes_on_the_results": {"notes": ["In the calculated order, spins are parallel out to 6.97 Å, and opposed in all of the Cr–Cr pairs at 6.99 Å and in all at 9.87 Å. The real crystal's pattern can be another.", "Spin–orbit coupling is added to the collinear state by second variation. In r²SCAN the spin moments within atomic spheres are Cr ±2.68, S2 ±0.03 μB. Without spin–orbit coupling, and on a rough k-mesh, the gap is about 1.2 eV.", "The spins come out lying in the plane at right angles to c. Along c they cost 0.0198 meV per magnetic atom more, so K = −0.0132 MJ/m³. K is less than semilocal functionals usually miss by in an insulator, so which direction is easier isn't settled.", "In meV per magnetic atom, the energy along a less that along c is made of −0.0099 from spin–orbit coupling in second variation and −0.0098 from the dipolar fields between the atoms (without a sample's shape). Half the change in each element's spin–orbit energy is Mg +0.0002, Co −0.0089, Cr −0.0057, S +0.0039. That splits what two elements cause together equally between them, and would add up to the first part if second order were exact.", "Orbital moments are means over a site's atoms, projected on orthogonalised (Löwdin) atomic orbitals, in second variation, and positive where parallel to the atom's spin.", "The dipolar part is summed over the spin density of the run without spin–orbit coupling. It leaves out each atom's field on itself, taking an atom to be all the points that lie nearest to it. With touching spheres as the atoms, it would be −0.0131 meV per magnetic atom, in place of −0.0098.", "In its projected form, r²SCAN sees the spin density only along the direction that is being tested, so a tilt of the spins away from that direction has no exchange field.", "The finest k-mesh has 200 points, with a smearing of 0.05 eV. The directions are compared by their free energies at that smearing. The PAW data and the cutoff, of 561 eV, are the defaults of the DFT code.", "The remaining notes are on the crystal's structure and ground state.", "Without a U, the gap in r²SCAN of a compound with moments on an open d shell can be several times too narrow."]}, "run_times": {"this_property": ["r²SCAN single point (28 atoms, 25 k-points, spin-polarised): 35 s on 8 vCPUs (Intel Xeon).", "NumPy and SciPy, dipolar sum over the spin density: 45 s on 8 vCPUs (Intel Xeon).", "r²SCAN single point with force-theorem magnetic anisotropy, continued from the converged state, 2 runs (28 atoms, 25 k-points, spin-polarised): 63 s and 3.2 min (200-point k-mesh for the non-self-consistent bands) on 8 vCPUs (Intel Xeon).", "Together these used 45 vCPU-minutes."]}}